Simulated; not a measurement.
{"formula": "InCrO3", "space_group": "Pnma", "property": "lattice thermal conductivity", "of": {"temperature_K": 600}, "method": {"name": "the phonons' Boltzmann equation with three-phonon, four-phonon and isotope scattering but none by spins, and wave-like tunnelling between branches, on forces from r²SCAN+U", "program": "The DFT code, phono3py 4.13 and FourPhonon 1.3, with our own scripts for the force constants", "known_error": "In our test of r²SCAN near 300 K on 7 crystals with such strongly damped phonons, it was typically a factor of 1.4 from the measured value, and mostly too low. None of those was a metal or a magnet, or held hydrogen."}, "notes": ["The crystal is taken as perfectly ordered, and any mixing of its elements on one kind of site, as in a solid solution, would usually lower the conductivity, and greatly if their masses differ widely.", "The conductivity is a mean over directions, for the perfect lattice as it is at 0 K, whether or not that survives to this temperature.", "The force constants were fitted to the forces in 70 randomly displaced supercells, with Born charges found by perturbation theory with PBEsol+U, on the crystal as relaxed in that, with a U of 2.8 eV on Cr.", "The forces are those of the antiferromagnetic state that was calculated, at 0 K. Heat that the spins carry is left out, and so is their scattering of phonons. That scattering would lower the lattice's part, above all where the spins are disordered. In our test at 300 K, MnF₂, MnO and MnTe, and NiO and Fe₂O₃ with a U, came out at 0.7 to 1.4 times their measured conductivities, but Cr₂O₃ at 3.4 times.", "The strongest bonds set the cubic forces' share, which says little of a loosely held atom.", "The carriers' medians are weighted by the heat that each mode carries, and that of the free path needn't be the product of the other two. These medians follow whichever modes still carry the heat, so more scattering can raise them.", "Branches are counted from the lowest at each wavevector.", "The phonons' mesh has 315 wavevectors, and a listed mode's share of the heat is that of all its equivalent wavevectors together. The modes nearest Γ also stand for the longer waves that the mesh misses, so their shares, and those of the lowest frequencies, depend on the mesh. The four-phonon rates are sampled at random, so the lifetime and share of a mode that is scattered mostly that way can be far off.", "Tunnelling between branches is in the conductivity, and is left out of the shares of the heat and of the medians.", "The grains' walls are taken to scatter every phonon. The values by axis within one grain have the bulk crystal's tunnelling.", "An element's sites are numbered in the order in which the structure lists them.", "The heat capacity and the diffusivity too are the vibrations' alone.", "Wavevectors q are in the reciprocal axes of the conventional cell.", "The remaining notes are on the crystal's structure and ground state.", "In our tests on oxides, the gap in r²SCAN with a U missed measured ones by 0.5 eV on average, and was about as often too wide as too narrow.", "r²SCAN+U can choose the wrong magnetic order, or give one to a crystal that really has none."], "caution": "Some of these results are doubtful; see the notes after them.", "values": {"conductivity_W_per_m_K": 2.2, "conductivity_by_axis_W_per_m_K": {"a": 2.6, "b": 2.1, "c": 2.0}, "isotopically_pure_conductivity_W_per_m_K": 2.2, "conductivity_in_100_nm_grains_W_per_m_K": 1.9, "conductivity_by_axis_within_one_100_nm_grain_W_per_m_K": {"a": 2.1, "b": 1.9, "c": 1.8}, "frequency_below_which_heat_is_carried_in_100_nm_grains_cm-1": {"50%": 84, "90%": 419}, "percent_of_heat_by_the_lowest_three_branches_in_100_nm_grains": 56, "lattice_thermal_diffusivity_mm2_per_s": 0.61, "isochoric_heat_capacity_MJ_per_m3_K": 3.65, "heat_carriers": {"median_free_path_nm": 10, "median_speed_km_per_s": 3.2, "median_lifetime_ps": 2.6, "percent_of_heat_capacity_that_carries_half_the_heat": 0.37}, "frequency_below_which_heat_is_carried_cm-1": {"50%": 68, "90%": 379}, "percent_of_heat_by_frequency_cm-1": {"0 to 50": 24, "50 to 100": 41, "100 to 150": 5, "150 to 200": 4, "200 to 250": 3, "250 to 300": 6, "300 to 350": 5, "350 to 400": 4, "400 to 450": 2, "450 to 500": 2, "over 500": 5}, "percent_of_heat_by_branch": {"1": 21, "2": 19, "3": 24, "4": 1, "5": 2, "6": 0, "7 to 60": 33}, "modes_that_carry_the_most_heat": [{"branch": 3, "at": "q = (1/7, 0, 0)", "equivalent_wavevectors": 2, "frequency_cm-1": 68, "speed_km_per_s": 7.2, "lifetime_ps": 12, "percent_of_heat": 10.5}, {"branch": 3, "at": "q = (0, 1/5, 0)", "equivalent_wavevectors": 2, "frequency_cm-1": 55, "speed_km_per_s": 5.7, "lifetime_ps": 7.1, "percent_of_heat": 3.7}, {"branch": 1, "at": "q = (0, 1/5, 0)", "equivalent_wavevectors": 2, "frequency_cm-1": 31, "speed_km_per_s": 3.5, "lifetime_ps": 18, "percent_of_heat": 3.5}, {"branch": 1, "at": "q = (0, 0, 1/9)", "equivalent_wavevectors": 2, "frequency_cm-1": 25, "speed_km_per_s": 3.4, "lifetime_ps": 24, "percent_of_heat": 3.3}, {"branch": 3, "at": "q = (0, 1/5, 1/9)", "equivalent_wavevectors": 4, "frequency_cm-1": 72, "speed_km_per_s": 5.6, "lifetime_ps": 3.7, "percent_of_heat": 3.0}, {"branch": 2, "at": "q = (1/7, 0, 1/9)", "equivalent_wavevectors": 4, "frequency_cm-1": 44, "speed_km_per_s": 3.7, "lifetime_ps": 7.5, "percent_of_heat": 2.6}, {"branch": 3, "at": "q = (1/7, 1/5, 0)", "equivalent_wavevectors": 4, "frequency_cm-1": 85, "speed_km_per_s": 6.1, "lifetime_ps": 2.6, "percent_of_heat": 2.6}, {"branch": 2, "at": "q = (1/7, 1/5, 1/9)", "equivalent_wavevectors": 8, "frequency_cm-1": 53, "speed_km_per_s": 3.3, "lifetime_ps": 4.8, "percent_of_heat": 2.4}], "heat_capacity_weighted_anharmonic_linewidth_percent_of_frequency": 7.2, "cubic_forces_at_classical_thermal_displacements_percent_of_harmonic": 20, "four_phonon_percent_of_heat_carrying_phonons_scattering": 22, "tunnelling_percent_of_conductivity": 31}, "structure": {"cell": {"a": 5.37, "b": 7.573, "c": 5.172}, "sites": [["In", "4c", 0.0612, 0.25, 0.4794], ["Cr", "4a", 0, 0, 0], ["O", "4c", 0.4415, 0.25, 0.6255], ["O", "8d", 0.1955, 0.5666, 0.6919]], "relaxed_in": "r²SCAN+U (U = 1 eV on Cr)", "starting_structure": "a calculated one from the Materials Project"}, "ground_state": {"method": "r²SCAN+U", "program": "dft", "energy_above_hull_meV_per_atom": 39, "magnetic_order": "antiferromagnetic"}, "notes_on_the_results": {"notes": ["The conductivity would be 23% higher without four-phonon scattering, and unchanged in the relaxation-time approximation.", "Our own correction for the longest sound waves, which phono3py's mesh samples poorly, gives 13% of the conductivity.", "Tunnelling isn't calculated again for the mean values without four-phonon scattering, with one isotope of each element and in grains, but is held at 0.70 W/(m K).", "By the fitted force constants, the lowest optical mode at Γ is 75 cm⁻¹, with 63% of its kinetic energy on O (60% on O2), 20% on In and 17% on Cr; and the lowest mode of the waves that double the cell, at q = (0, 1/2, 0), is 74 cm⁻¹, moving the atoms mostly along c, with 64% of its kinetic energy on In, 19% on O (13% on O2) and 17% on Cr.", "At 600 K its phonons are strongly damped. Heat then also shifts their frequencies, which is left out, and can change the value by a third or more.", "A separate calculation of its harmonic spectrum, by frozen waves, found no imaginary mode at its own wavevectors."]}, "run_times": {"this_property": ["Drawing of randomly displaced supercells: 2 s on 4 vCPUs (AMD EPYC).", "r²SCAN+U single point, 74 runs (spin-polarised): from 17 s (60 atoms, 6 k-points) to 66 s (100 atoms, 6 k-points) on 16 vCPUs (AMD EPYC), summing to 36 min.", "PBEsol+U single point (20 atoms, 54 k-points, spin-polarised): 17 s on 4 vCPUs (AMD EPYC).", "PBEsol+U single point (20 atoms, 200 k-points, spin-polarised): 11 s on 16 vCPUs (AMD EPYC).", "PBEsol+U relaxation (20 atoms, 54 k-points, spin-polarised, 5 steps): 9 s on 16 vCPUs (AMD EPYC).", "PBEsol+U single point with band energies, 3 runs (20 atoms, 200 k-points, spin-polarised): from 14 s (bands at 20 k-points) to 18 s (bands at 101 k-points) on 16 vCPUs (AMD EPYC), summing to 46 s.", "PBEsol+U DFPT permittivity and Born charges with their ground state (20 atoms, 72 k-points, 384-point k-mesh for the field's response in a reduced basis, spin-polarised): 4.7 min on 16 vCPUs (AMD EPYC).", "phono3py and FourPhonon, phonon Boltzmann transport with three-phonon scattering and randomly sampled four-phonon processes, after a fit of force constants to given forces (20 atoms, 315 three-phonon q-points): 5.4 min on 16 vCPUs (AMD EPYC).", "Together these used 13 vCPU-hours."]}}